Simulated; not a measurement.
{"material": "amorphous SiO₂/largely crystalline HfO₂ with an oxide layer of 75% Nb and 25% B", "family": "dipole layers between amorphous silica and largely crystalline hafnia", "design": {"dopant": "Nb", "codopant": "B", "share": 25}, "added_cations_1e14_per_cm2": {"B": 1.81, "Nb": 5.44}, "method": "Learned potentials made this structure. NEP89 quenched the two films, and PET-MAD relaxed them, and then, with every mass set to 25 u, melted the middle of the stack at 5000 K, held it at 3200 K for 4.5 ps, cooled it to 1400 K in 9 ps and then to 100 K, and relaxed it. r²SCAN at 500 eV (PAW, Γ point, dipole correction) then relaxed it for up to 12 steps, towards 0.12 eV/Å. Atoms tagged 0 stayed where the potentials put them, and those tagged 2 moved as one body. The undoped stacks' and crystalline oxides' values were calculated beforehand in the DFT code, with the same PAW files. A threshold shift is the vacuum step of a blank, which is the same stack with a layer of HfO₂, less this stack's.", "check_against_measurements": "This method missed its check: for six elements, differences between mean shifts were 0.32 V off, where 0.25 was allowed and predicting no change gives 0.44. That supports a large change's direction, and not its size. The other quantities are unchecked. No measured shift was compared for B. No measured shift was compared for Nb.", "limits": "There is no silicon channel, gate metal or fixed charge, and the layer was put at the interface by hand. The potentials have no explicit long-range electrostatics. PET-MAD's energies favour large dipoles more than r²SCAN's do, so it probably exaggerates differences between layers. The slab's free faces can set its gap. The melt's height is fixed by an assumed volume for each oxide, which the added thickness mostly repeats.", "note": "This is one small glass. Its step scatters from glass to glass by 0.6 to 1.2 V, depending on the layer, so only the mean of many is a prediction. A state's shares are as the DFT code divides it among the atoms, and another division would give other shares.", "zero_of_the_shifts": "The blank only adds HfO₂ to HfO₂, which should shift nothing, yet its vacuum step lies 0.26 ± 0.05 V from that of the stack with no layer, for an unknown cause. So the zero of these shifts is unsure by about that much, and those from the blank were mostly more negative than the measured ones. This layer's mean shift is negative from the blank and positive from the stack with no layer, so the calculation doesn't show which way it moves a threshold.", "threshold_shift_of_all_cells_V": {"mean": -0.247, "standard_error": 0.063, "cells": 122, "mean_from_the_stack_with_no_layer": 0.011}, "r2SCAN": {"vacuum_step_hafnia_less_silica_eV": -1.201, "slab_gap_eV": 3.101, "highest_filled_state_shares": {"O": 0.95, "Si": 0.0, "Hf": 0.04, "B": 0.0, "Nb": 0.0}, "lowest_empty_state_shares": {"O": 0.32, "Si": 0.01, "Hf": 0.03, "B": 0.0, "Nb": 0.64}, "threshold_shift_V": 0.285, "largest_force_left_eV_per_angstrom": 0.096, "dopants": {"B": {"effective_coordination_number": 3.39, "oxygen_bond_angstrom": 1.417, "share_of_its_oxygens_on_Si": 0.0, "share_of_its_oxygens_on_Hf": 1.0}, "Nb": {"effective_coordination_number": 4.54, "oxygen_bond_angstrom": 1.914, "share_of_its_oxygens_on_Si": 0.16, "share_of_its_oxygens_on_Hf": 0.76}}, "Si_O_Si_bridges": 42, "oxygens_on_one_Si": 12, "O_O_bonds": 0}, "structure_from_the_learned_potentials": {"cell_angstrom": [10.5, 10.5, 30.0], "elements": "O O O O O O O O O O Si O O Si O Si O Si Si Si O O Si O Si Si O O O O O O O O O Si Si Si Si O O O O Si Si Si Si O O O O O O Si O Si Si Si O Si Si O O O Si O O O O O O O O O Hf O O Hf O O O O Hf Hf O Hf Hf O O O O O O O Hf Hf Hf O O O Hf O O O O Hf O O O O O Hf Hf O O O O Hf O O O Hf Hf O O Hf Hf O O O Hf O Hf O O Hf Hf O Hf O Hf O O O B O O Nb Nb O O Nb B O Nb O Nb O O O O O Nb O O O O O O O", "tags": "11111101011001100110110011000111111010000000110010101101010001010100000021221212222211112112111112211221111222121222221121212211222221111121221111111111111111111111111111", "positions_angstrom": [[1.15, 3.685, 14.214], [5.196, 7.003, 13.301], [8.724, 9.435, 10.59], [0.709, 10.241, 10.908], [1.712, 5.063, 10.763], [7.099, 5.121, 13.875], [4.453, 9.65, 7.003], [10.106, 1.614, 13.667], [8.537, 1.467, 6.554], [8.901, 6.651, 11.01], [2.518, 6.231, 11.546], [7.376, 3.233, 5.241], [0.946, 4.693, 7.243], [1.052, 2.34, 13.373], [5.923, 0.396, 10.975], [6.876, 3.673, 9.165], [5.668, 2.308, 6.766], [6.147, 0.454, 12.584], [1.121, 8.922, 11.8], [7.638, 4.477, 6.282], [7.456, 4.698, 10.236], [7.011, 2.111, 9.557], [7.037, 1.801, 6.027], [3.736, 7.984, 9.062], [0.984, 3.639, 10.568], [10.001, 10.11, 9.795], [4.227, 7.091, 6.655], [0.634, 2.072, 6.835], [2.06, 8.692, 7.136], [8.233, 1.089, 15.722], [2.321, 6.049, 13.144], [4.0, 6.101, 10.844], [7.67, 0.685, 13.109], [1.236, 2.602, 11.776], [10.239, 8.279, 12.374], [10.15, 5.696, 7.267], [8.82, 8.133, 11.619], [1.544, 3.213, 7.572], [5.978, 0.838, 9.414], [6.539, 0.26, 5.65], [0.088, 8.867, 8.969], [5.784, 6.479, 8.632], [7.687, 3.846, 7.78], [4.573, 2.698, 7.892], [5.958, 8.102, 12.437], [4.828, 7.071, 9.843], [0.469, 8.68, 7.387], [9.09, 5.178, 6.142], [5.74, 7.971, 10.835], [5.279, 3.87, 8.807], [5.471, 9.538, 13.048], [10.352, 9.984, 6.611], [1.833, 9.429, 13.156], [8.869, 0.722, 14.239], [9.738, 0.863, 8.741], [8.365, 5.17, 14.856], [5.798, 6.813, 7.025], [8.972, 5.286, 10.193], [4.536, 1.378, 8.848], [9.944, 0.983, 7.141], [3.575, 8.362, 7.473], [7.575, 8.152, 12.638], [6.461, 5.6, 6.196], [1.52, 5.098, 16.665], [6.073, 9.755, 6.866], [5.165, 1.455, 13.431], [9.519, 5.755, 8.76], [6.605, 8.215, 6.714], [3.15, 3.108, 7.232], [6.627, 10.364, 8.282], [1.504, 2.949, 9.16], [10.481, 7.232, 6.87], [4.665, 1.434, 22.941], [0.887, 7.933, 20.12], [1.163, 8.155, 24.331], [1.16, 9.409, 22.748], [0.35, 10.242, 18.587], [6.411, 5.57, 23.23], [6.092, 6.757, 18.738], [1.165, 6.683, 22.943], [6.411, 4.196, 24.701], [8.159, 9.411, 22.748], [9.912, 5.572, 23.231], [4.664, 2.903, 24.332], [6.186, 2.553, 17.152], [0.878, 3.515, 20.738], [8.467, 2.852, 17.258], [9.483, 2.839, 20.601], [8.162, 6.686, 22.941], [5.399, 10.394, 15.908], [7.562, 6.114, 16.025], [1.166, 4.158, 22.751], [6.26, 5.304, 21.083], [6.433, 0.218, 21.014], [1.132, 5.595, 14.734], [0.973, 9.954, 20.362], [1.358, 1.181, 17.684], [2.914, 1.756, 24.758], [2.912, 4.197, 24.709], [3.156, 9.535, 15.403], [8.063, 4.57, 20.51], [9.908, 1.757, 24.758], [2.914, 7.007, 24.759], [1.1, 4.737, 19.026], [4.204, 1.755, 19.737], [7.873, 6.931, 17.854], [4.623, 4.654, 15.854], [6.412, 9.447, 24.706], [8.163, 1.439, 22.932], [4.662, 6.686, 22.939], [2.89, 0.278, 21.052], [9.91, 0.321, 23.232], [4.807, 3.704, 20.705], [6.411, 7.004, 24.758], [9.912, 7.007, 24.757], [4.668, 9.41, 22.746], [4.66, 4.158, 22.75], [2.912, 0.321, 23.231], [3.468, 7.389, 18.057], [2.476, 3.207, 17.784], [1.161, 1.434, 22.948], [4.735, 10.183, 20.098], [4.664, 8.155, 24.33], [8.197, 4.432, 18.495], [2.913, 9.448, 24.7], [8.162, 2.905, 24.327], [7.072, 10.459, 17.053], [6.791, 2.885, 20.561], [8.162, 4.163, 22.745], [6.417, 1.754, 24.755], [8.162, 8.155, 24.332], [9.911, 4.198, 24.702], [6.415, 0.318, 23.23], [3.477, 5.468, 20.786], [1.57, 1.681, 19.793], [5.701, 6.118, 14.966], [8.107, 1.28, 20.495], [5.601, 9.696, 18.341], [1.162, 2.907, 24.335], [9.723, 5.836, 14.336], [2.913, 5.569, 23.235], [9.907, 9.448, 24.703], [4.328, 8.249, 20.431], [9.805, 0.21, 21.105], [2.911, 1.703, 20.413], [2.355, 1.397, 13.794], [9.517, 9.731, 14.457], [4.548, 3.371, 17.169], [10.468, 6.5, 19.44], [10.118, 5.227, 21.052], [3.098, 10.156, 18.216], [3.901, 0.743, 14.69], [1.678, 4.339, 17.743], [1.017, 0.254, 15.974], [4.395, 6.668, 19.509], [1.97, 7.729, 11.128], [0.855, 9.329, 14.801], [7.953, 1.093, 18.528], [9.979, 6.777, 17.727], [7.966, 8.776, 17.254], [8.7, 3.786, 15.582], [9.898, 4.031, 10.632], [4.155, 9.021, 16.995], [4.706, 4.41, 18.769], [3.679, 1.892, 16.089], [1.051, 7.65, 15.393], [2.865, 2.882, 21.225], [8.595, 6.69, 19.832], [5.239, 7.673, 16.151], [10.34, 2.428, 17.589]]}, "structure_after_r2SCAN": {"cell_angstrom": [10.5, 10.5, 30.0], "elements": "O O O O O O O O O O Si O O Si O Si O Si Si Si O O Si O Si Si O O O O O O O O O Si Si Si Si O O O O Si Si Si Si O O O O O O Si O Si Si Si O Si Si O O O Si O O O O O O O O O Hf O O Hf O O O O Hf Hf O Hf Hf O O O O O O O Hf Hf Hf O O O Hf O O O O Hf O O O O O Hf Hf O O O O Hf O O O Hf Hf O O Hf Hf O O O Hf O Hf O O Hf Hf O Hf O Hf O O O B O O Nb Nb O O Nb B O Nb O Nb O O O O O Nb O O O O O O O", "tags": "11111101011001100110110011000111111010000000110010101101010001010100000021221212222211112112111112211221111222121222221121212211222221111121221111111111111111111111111111", "positions_angstrom": [[1.21, 3.798, 14.252], [5.193, 7.102, 13.262], [8.755, 9.439, 10.601], [0.736, 10.313, 10.852], [1.708, 5.206, 10.586], [7.131, 5.264, 13.698], [4.453, 9.65, 7.003], [10.246, 1.733, 13.51], [8.537, 1.467, 6.554], [8.951, 6.651, 11.026], [2.558, 6.303, 11.426], [7.376, 3.233, 5.241], [0.946, 4.693, 7.243], [1.197, 2.49, 13.347], [5.926, 0.402, 10.963], [6.876, 3.673, 9.165], [5.668, 2.308, 6.766], [6.226, 0.53, 12.553], [1.206, 9.008, 11.728], [7.638, 4.477, 6.282], [7.482, 4.689, 10.236], [7.012, 2.111, 9.548], [7.037, 1.801, 6.027], [3.736, 7.984, 9.062], [1.039, 3.733, 10.53], [10.008, 10.121, 9.784], [4.227, 7.091, 6.655], [0.634, 2.072, 6.835], [2.06, 8.692, 7.136], [8.408, 1.273, 15.54], [2.38, 6.093, 13.013], [4.062, 6.112, 10.815], [7.774, 0.803, 12.973], [1.439, 2.799, 11.773], [10.353, 8.31, 12.317], [10.15, 5.696, 7.267], [8.897, 8.138, 11.624], [1.544, 3.213, 7.572], [5.978, 0.838, 9.414], [6.539, 0.26, 5.65], [0.088, 8.867, 8.969], [5.784, 6.479, 8.632], [7.687, 3.846, 7.78], [4.573, 2.698, 7.892], [6.026, 8.163, 12.41], [4.866, 7.109, 9.833], [0.469, 8.68, 7.387], [9.09, 5.178, 6.142], [5.783, 8.025, 10.809], [5.279, 3.87, 8.807], [5.602, 9.606, 13.047], [10.352, 9.984, 6.611], [1.943, 9.586, 13.045], [8.997, 0.86, 14.07], [9.738, 0.863, 8.741], [8.434, 5.334, 14.624], [5.798, 6.813, 7.025], [8.993, 5.289, 10.2], [4.536, 1.378, 8.848], [9.944, 0.983, 7.141], [3.575, 8.362, 7.473], [7.643, 8.155, 12.635], [6.461, 5.6, 6.196], [1.802, 5.432, 16.463], [6.073, 9.755, 6.866], [5.256, 1.532, 13.406], [9.519, 5.755, 8.76], [6.605, 8.215, 6.714], [3.15, 3.108, 7.232], [6.627, 10.364, 8.282], [1.504, 2.949, 9.16], [10.481, 7.232, 6.87], [5.046, 1.741, 22.683], [1.133, 8.244, 19.824], [1.544, 8.462, 24.072], [1.541, 9.716, 22.489], [0.594, 10.658, 18.306], [6.792, 5.878, 22.972], [6.398, 6.965, 18.484], [1.546, 6.991, 22.685], [6.792, 4.503, 24.442], [8.54, 9.718, 22.49], [10.293, 5.879, 22.972], [5.045, 3.21, 24.074], [6.397, 2.513, 16.998], [1.25, 3.797, 20.502], [8.696, 3.048, 17.043], [9.86, 3.118, 20.338], [8.543, 6.994, 22.682], [5.546, 10.535, 15.782], [7.702, 6.309, 15.807], [1.547, 4.465, 22.492], [6.585, 5.573, 20.812], [6.798, 0.487, 20.778], [1.193, 5.761, 14.58], [1.395, 10.243, 19.969], [1.604, 1.585, 17.363], [3.295, 2.063, 24.5], [3.293, 4.504, 24.451], [3.291, 9.636, 15.387], [8.408, 4.827, 20.264], [10.289, 2.064, 24.5], [3.295, 7.314, 24.5], [1.392, 5.063, 18.81], [4.54, 1.992, 19.391], [8.146, 7.176, 17.594], [4.847, 4.628, 15.76], [6.793, 9.754, 24.448], [8.544, 1.746, 22.674], [5.044, 6.993, 22.681], [3.255, 0.606, 20.83], [10.291, 0.628, 22.973], [5.2, 3.869, 20.516], [6.792, 7.312, 24.499], [10.293, 7.314, 24.498], [5.05, 9.717, 22.487], [5.041, 4.466, 22.491], [3.293, 0.628, 22.972], [3.712, 7.468, 17.998], [2.754, 3.574, 17.609], [1.542, 1.741, 22.689], [5.05, 10.337, 20.006], [5.045, 8.462, 24.072], [8.444, 4.622, 18.256], [3.294, 9.755, 24.441], [8.543, 3.212, 24.068], [7.238, 10.728, 16.913], [7.165, 3.125, 20.388], [8.544, 4.47, 22.486], [6.798, 2.061, 24.497], [8.543, 8.463, 24.073], [10.292, 4.506, 24.444], [6.796, 0.626, 22.972], [3.781, 5.669, 20.624], [1.944, 1.97, 19.482], [5.781, 6.2, 14.885], [8.512, 1.504, 20.278], [5.825, 9.902, 18.192], [1.543, 3.214, 24.077], [9.794, 5.979, 14.093], [3.294, 5.876, 22.977], [10.288, 9.755, 24.445], [4.748, 8.404, 20.298], [10.233, 0.5, 20.846], [3.272, 1.966, 20.113], [2.5, 1.567, 13.792], [9.616, 9.861, 14.286], [4.787, 3.417, 17.139], [10.754, 6.781, 19.178], [10.47, 5.516, 20.806], [3.29, 10.066, 18.363], [4.014, 0.822, 14.693], [1.973, 4.701, 17.546], [1.149, 0.436, 15.804], [4.765, 6.817, 19.384], [2.068, 7.827, 11.06], [0.945, 9.491, 14.677], [8.3, 1.323, 18.324], [10.235, 6.999, 17.457], [8.147, 9.03, 17.04], [8.75, 3.943, 15.34], [9.943, 4.056, 10.66], [4.356, 9.129, 16.969], [5.091, 4.595, 18.604], [3.699, 1.856, 16.238], [1.138, 7.801, 15.227], [3.239, 3.124, 20.956], [8.879, 6.908, 19.577], [5.345, 7.793, 16.05], [10.62, 2.805, 17.249]]}, "run_times": ["melt and quench of 2 cells with the learned potential PET-MAD, 64 runs (170 atoms): 2,084 to 5,626 s each on 4 vCPUs (AMD EPYC, Intel Xeon).", "r²SCAN relaxation, 126 runs (170 atoms): 123 to 1,141 s each on 16 vCPUs (AMD EPYC, Intel Xeon).", "HSE06 single point, 4 runs (170 atoms): 560 to 1,243 s each on 16 vCPUs (Intel Xeon)."]}